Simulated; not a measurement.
{"formula": "Zr2Rh2In", "space_group": "P4/mbm", "property": "electric field gradients and quadrupole couplings", "method": {"name": "r²SCAN", "program": "dft", "known_error": "In our tests on 74 crystals, 83 quadrupole couplings of various elements lay typically 10% from the measured ones, and within 25% four times in five, though small ones can be far off."}, "notes": ["The gradients are for atoms at rest. Vzz is the tensor's principal value of largest size. A coupling is the size of eQVzz/h, for the isotope's tabulated quadrupole moment Q (Stone, IAEA, INDC(NDS)-0833, 2021).", "Spin–orbit coupling is left out, which can move the gradients at and beside In. In our tests it moved some heavy elements' by next to nothing, and Bi's in Bi₂Se₃ by over half."], "caution": "Some of these results are doubtful; see the notes after them.", "structure": {"cell": {"a": 7.533, "c": 3.29}, "sites": [["Zr", "4g", 0.1672, 0.6672, 0], ["Rh", "4h", 0.3681, 0.8681, 0.5], ["In", "2b", 0, 0, 0.5]], "relaxed_in": "r²SCAN", "starting_structure": "a calculated one from the Open Quantum Materials Database"}, "values": {"sites": {"Zr": {"Vzz_1e21_V_per_m2": 7.23, "asymmetry": 0.41, "isotope": "91Zr", "quadrupole_coupling_size_MHz": 30.8, "highest_NQR_line_MHz": 8.95}, "Rh": {"Vzz_1e21_V_per_m2": 8.24, "asymmetry": 0.13}, "In": {"Vzz_1e21_V_per_m2": 9.35, "asymmetry": 0.0, "Vzz_axis": "along c (towards a neighbouring In)", "isotope": "115In", "quadrupole_coupling_size_MHz": 175, "highest_NQR_line_MHz": 29.1}}}, "ground_state": {"method": "r²SCAN", "program": "dft", "energy_above_hull_meV_per_atom": 7, "magnetic_order": "none"}, "notes_on_the_results": {"notes": ["By Löwdin's projections, In's p orbital along the axis of Vzz holds 0.72 electrons, and the two across it 0.86 each on average. These counts move charge from anions to cations, so they compare only between sites with like neighbours, and to about 0.03 electron. In our tests an imbalance of under 0.2 electron followed the gradient poorly.", "At Zr and Rh, a coarser mesh of k-points may change the gradient by up to a quarter, or by 0.04 × 10²¹ V/m² where it is small."]}, "run_times": {"this_property": ["r²SCAN single point with electric field gradients (10 atoms, 2,106 k-points): 21 s on 16 vCPUs (AMD EPYC).", "r²SCAN single point with electric field gradients (10 atoms, 980 k-points): 28 s on 4 vCPUs (AMD EPYC).", "r²SCAN single point (10 atoms, 500 k-points): 17 s on 4 vCPUs (AMD EPYC).", "Together these used 8.6 vCPU-minutes."]}}